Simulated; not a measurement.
{"formula": "In(IO3)3", "space_group": "R-3", "property": "phonon spectrum", "method": {"name": "harmonic phonons by finite displacements in r²SCAN+rVV10", "program": "The DFT code for the forces and phonopy 4.13 for the interpolation, with our own scripts for the force constants and sums", "known_error": "In our tests of r²SCAN on insulators without moments, the highest optical frequency at Γ, without any longitudinal shift, was typically 1.3% from the measured one (91 crystals) and the entropy at 298 K 1.2% (62), with nine in ten within about 6 and 4%, but one soft polar mode was 30% too low."}, "notes": ["The force constants are from frozen waves at 4 distinct wavevectors, on a superlattice that is at least 14 Å across.", "The LO–TO splitting is from Born charges and ε∞ found by perturbation theory with r²SCAN.", "The optical frequencies at Γ are without the shift of the longitudinal modes.", "The sums over the modes are given whether or not the crystal survives to each temperature, and leave out anharmonicity and thermal expansion.", "An instability between the calculated wavevectors could be missed, as could a weak one to a uniform strain.", "The Debye temperature is that of a Debye spectrum with the same mean frequency, and can lie far from the usual one, which rests on the sound waves.", "The dispersion's lines are in the reciprocal axes of the conventional cell, and run from Γ up to the wave that doubles the primitive cell. A point with * is interpolated, which is least sure for the lowest branches, and can make a real mode imaginary. At ζ = 0 the longitudinal modes have their shift for that direction.", "Wavevectors q are in the reciprocal axes of the conventional cell.", "The values leave out spin–orbit coupling.", "The remaining notes are on the crystal's structure and ground state.", "The gap in r²SCAN+rVV10 is typically 20 to 30% too narrow, by our tests."], "structure": {"cell": {"a": 9.715, "c": 14.076}, "sites": [["In", "6c", 0, 0, 0.1766], ["I", "18f", 0.0049, 0.2971, 0.5822], ["O", "18f", 0.0311, 0.1862, 0.2728], ["O", "18f", 0.0301, 0.7547, 0.5432], ["O", "18f", 0.0454, 0.201, 0.9086]], "relaxed_in": "r²SCAN+rVV10", "starting_structure": "a measured one from the Crystallography Open Database"}, "values": {"has_imaginary_modes": false, "highest_frequency_cm-1": 858, "optical_frequencies_at_gamma_cm-1": [64, 64, 72, 74, 84, 84, 92, 97, 102, 102, 116, 116, 118, 118, 133, 133, 133, 138, 143, 143, 147, 165, 165, 167, 176, 191, 191, 215, 230, 230, 240, 240, 241, 262, 276, 277, 277, 282, 282, 318, 332, 332, 363, 370, 370, 378, 379, 379, 383, 394, 394, 408, 408, 420, 423, 423, 433, 701, 701, 704, 704, 714, 714, 736, 736, 749, 749, 764, 800, 800, 803, 803, 807, 835, 841], "highest_longitudinal_frequency_at_gamma_cm-1": 846, "frequencies_at_zone_boundary_cm-1": {"q = (1/2, 0, 1/2)": [25, 40, 50, 50, 61, 63, 74, 75, 88, 95, 96, 101, 102, 112, 117, 118, 119, 125, 133, 134, 150, 154, 158, 164, 165, 168, 169, 178, 189, 197, 218, 222, 227, 233, 236, 250, 260, 274, 278, 285, 286, 296, 311, 335, 349, 356, 368, 369, 374, 382, 390, 391, 394, 395, 407, 414, 420, 423, 429, 433, 690, 696, 706, 707, 726, 730, 733, 737, 759, 759, 783, 784, 803, 804, 808, 824, 843, 847], "q = (0, 1/2, 1)": [28, 34, 55, 66, 66, 70, 75, 77, 85, 89, 97, 98, 102, 106, 113, 116, 119, 123, 133, 137, 145, 152, 155, 160, 162, 166, 178, 184, 189, 192, 223, 225, 228, 234, 242, 244, 256, 274, 280, 282, 285, 291, 312, 333, 348, 359, 369, 371, 374, 384, 386, 393, 394, 401, 409, 414, 421, 422, 432, 433, 691, 691, 705, 706, 719, 726, 736, 739, 758, 761, 770, 791, 803, 809, 809, 812, 841, 856], "q = (0, 0, 3/2)": [49, 51, 51, 63, 63, 68, 74, 74, 79, 94, 94, 107, 107, 108, 111, 118, 118, 118, 127, 127, 141, 141, 144, 158, 176, 176, 176, 179, 182, 182, 231, 231, 231, 237, 240, 240, 259, 281, 281, 282, 282, 282, 325, 325, 327, 367, 379, 379, 386, 388, 388, 388, 394, 394, 414, 414, 421, 421, 427, 434, 691, 691, 707, 707, 721, 738, 738, 743, 743, 748, 761, 800, 800, 802, 802, 811, 847, 856]}, "dispersion_cm-1": {"(ζ, 0, 0)": {"ζ = 0": [0, 0, 0, 64, 64, 72, 74, 84, 84, 92, 97, 102, 111, 116, 118, 118, 121, 133, 133, 133, 138, 143, 147, 165, 165, 167, 167, 176, 191, 201, 215, 230, 240, 240, 241, 242, 262, 276, 277, 282, 282, 287, 318, 332, 354, 363, 370, 370, 378, 379, 382, 383, 394, 394, 408, 418, 420, 423, 423, 433, 701, 701, 704, 714, 714, 727, 736, 736, 749, 764, 775, 800, 803, 803, 807, 835, 841, 846], "ζ = 3/4*": [34, 39, 48, 62, 67, 70, 73, 77, 84, 93, 99, 102, 103, 107, 113, 115, 116, 123, 132, 134, 141, 145, 149, 160, 166, 170, 176, 183, 184, 190, 223, 226, 230, 237, 238, 247, 257, 276, 280, 281, 284, 290, 317, 331, 337, 362, 372, 375, 381, 383, 387, 393, 395, 396, 409, 413, 421, 424, 427, 434, 692, 693, 705, 713, 717, 732, 736, 743, 746, 760, 763, 799, 800, 805, 807, 811, 841, 857], "ζ = 3/2": [28, 34, 55, 66, 66, 70, 75, 77, 85, 89, 97, 98, 102, 106, 113, 116, 119, 123, 133, 137, 145, 152, 155, 160, 162, 166, 178, 184, 189, 192, 223, 225, 228, 234, 242, 244, 256, 274, 280, 282, 285, 291, 312, 333, 348, 359, 369, 371, 374, 384, 386, 393, 394, 401, 409, 414, 421, 422, 432, 433, 691, 691, 705, 706, 719, 726, 736, 739, 758, 761, 770, 791, 803, 809, 809, 812, 841, 856]}, "(ζ, ζ, 0)": {"ζ = 0": [0, 0, 0, 64, 64, 72, 74, 84, 84, 92, 97, 102, 111, 116, 118, 118, 121, 133, 133, 133, 138, 143, 147, 165, 165, 167, 167, 176, 191, 201, 215, 230, 240, 240, 241, 242, 262, 276, 277, 282, 282, 287, 318, 332, 354, 363, 370, 370, 378, 379, 382, 383, 394, 394, 408, 418, 420, 423, 423, 433, 701, 701, 704, 714, 714, 727, 736, 736, 749, 764, 775, 800, 803, 803, 807, 835, 841, 846], "ζ = 1/3*": [15, 48, 53, 56, 59, 64, 75, 79, 84, 94, 95, 102, 104, 105, 112, 118, 122, 123, 136, 143, 146, 154, 155, 161, 163, 167, 175, 178, 190, 195, 220, 223, 227, 234, 240, 245, 260, 273, 281, 285, 288, 292, 311, 338, 341, 364, 368, 370, 375, 381, 387, 390, 396, 398, 410, 412, 416, 426, 430, 432, 690, 696, 700, 707, 721, 728, 732, 748, 754, 760, 773, 791, 803, 803, 809, 821, 841, 855], "ζ = 1/2": [28, 34, 55, 66, 66, 70, 75, 77, 85, 89, 97, 98, 102, 106, 113, 116, 119, 123, 133, 137, 145, 152, 155, 160, 162, 166, 178, 184, 189, 192, 223, 225, 228, 234, 242, 244, 256, 274, 280, 282, 285, 291, 312, 333, 348, 359, 369, 371, 374, 384, 386, 393, 394, 401, 409, 414, 421, 422, 432, 433, 691, 691, 705, 706, 719, 726, 736, 739, 758, 761, 770, 791, 803, 809, 809, 812, 841, 856]}, "(0, 0, ζ)": {"ζ = 0": [0, 0, 0, 64, 64, 74, 74, 84, 84, 96, 97, 102, 102, 116, 116, 118, 118, 133, 133, 133, 141, 143, 143, 147, 165, 165, 171, 176, 191, 191, 217, 230, 230, 240, 240, 241, 262, 276, 277, 277, 282, 282, 318, 332, 332, 367, 370, 370, 379, 379, 383, 394, 394, 405, 408, 408, 420, 423, 423, 441, 701, 701, 704, 704, 714, 736, 736, 749, 749, 758, 764, 800, 800, 803, 803, 816, 838, 841], "ζ = 3/4*": [34, 34, 42, 64, 64, 70, 80, 80, 82, 96, 99, 99, 107, 107, 109, 117, 117, 120, 132, 132, 140, 143, 143, 154, 168, 168, 174, 178, 189, 189, 222, 230, 230, 239, 241, 241, 259, 278, 278, 281, 284, 284, 320, 330, 330, 366, 376, 376, 379, 379, 384, 394, 394, 398, 411, 411, 424, 424, 424, 436, 696, 696, 707, 707, 716, 737, 737, 747, 747, 752, 763, 799, 799, 804, 804, 811, 838, 857], "ζ = 3/2": [49, 51, 51, 63, 63, 68, 74, 74, 79, 94, 94, 107, 107, 108, 111, 118, 118, 118, 127, 127, 141, 141, 144, 158, 176, 176, 176, 179, 182, 182, 231, 231, 231, 237, 240, 240, 259, 281, 281, 282, 282, 282, 325, 325, 327, 367, 379, 379, 386, 388, 388, 388, 394, 394, 414, 414, 421, 421, 427, 434, 691, 691, 707, 707, 721, 738, 738, 743, 743, 748, 761, 800, 800, 802, 802, 811, 847, 856]}}, "density_of_states": {"bin_width_cm-1": 50, "percent_of_modes": [3, 11, 13, 11, 8, 8, 4, 12, 8, 0, 0, 0, 0, 3, 8, 5, 7, 1]}, "mean_frequency_cm-1": 349, "mean_frequency_by_element_cm-1": {"In": 164, "I": 195, "O": 421}, "debye_temperature_of_the_mean_frequency_K": 669, "widest_gap_cm-1": 249, "branch_groups": [{"branches": 30, "range_cm-1": [0, 201], "kinetic_energy_percent": {"I": 46, "O": 39, "In": 15}}, {"branches": 6, "range_cm-1": [215, 250], "kinetic_energy_percent": {"O": 88}}, {"branches": 1, "range_cm-1": [256, 263], "kinetic_energy_percent": {"O": 88}}, {"branches": 5, "range_cm-1": [272, 296], "kinetic_energy_percent": {"O": 70, "I": 20}}, {"branches": 18, "range_cm-1": [311, 441], "kinetic_energy_percent": {"O": 91}}, {"branches": 18, "range_cm-1": [690, 858], "kinetic_energy_percent": {"O": 90}}], "zero_point_energy_meV_per_atom": 64.9, "vibrational_free_energy_meV_per_atom": {"50 K": 64, "100 K": 62, "200 K": 49, "298 K": 29, "600 K": -69, "1000 K": -255}, "vibrational_entropy_J_per_K_mol_atoms": {"50 K": 2.7, "100 K": 7.5, "200 K": 16.4, "298 K": 23.3, "600 K": 38.2, "1000 K": 50.3}, "isochoric_heat_capacity_J_per_K_mol_atoms": {"50 K": 4.6, "100 K": 9.7, "200 K": 15.8, "298 K": 19.1, "600 K": 23.0, "1000 K": 24.2}, "isochoric_specific_heat_at_298_K_J_per_g_K": 0.389, "mean_on_site_force_constant_N_per_m": {"In": 253, "I": 594, "O": 224}, "rms_displacement_along_one_axis_at_298_K_Å": {"In": 0.099, "I": 0.109, "O": 0.131}, "rms_displacement_along_one_axis_at_0_K_Å": {"In": 0.037, "I": 0.037, "O": 0.065}, "rms_displacement_by_axis_at_298_K_Å": {"In": {"c": 0.098, "perpendicular to c": 0.099}, "I": {"c": 0.124, "perpendicular to c": 0.101}, "O": {"c": 0.129, "perpendicular to c": 0.132}}}, "ground_state": {"method": "r²SCAN+rVV10", "program": "dft", "energy_above_hull_meV_per_atom": 0, "magnetic_order": "none"}, "notes_on_the_results": {"notes": ["The zone's boundary is listed only where a wave doubles the cell. The softest mode there has 70% of its kinetic energy on I and 24% on O. O moves furthest."]}, "run_times": {"this_property": ["r²SCAN+rVV10 single point (26 atoms, 32 k-points): 15 s on 4 vCPUs (AMD EPYC).", "r²SCAN+rVV10 single point, 117 runs: from 8 s (26 atoms, 32 k-points) to 30 s (52 atoms, 16 k-points) on 16 vCPUs (AMD EPYC), summing to 35 min.", "r²SCAN DFPT permittivity and Born charges with their ground state (26 atoms, 32 k-points, further k-points of its own for the field's response): 17 s on 16 vCPUs (AMD EPYC).", "phonopy, phonon spectrum and thermal properties from given force constants (26 atoms): 5 s on 4 vCPUs (AMD EPYC).", "phonopy, phonon density of states from given force constants (26 atoms): 3 s on 4 vCPUs (AMD EPYC).", "phonopy, phonon dispersion from given force constants (26 atoms): 1 s on 4 vCPUs (AMD EPYC).", "Together these used 9.5 vCPU-hours."]}}